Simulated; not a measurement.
{"material": "amorphous Si₆₉H₃₁ at 1.891 g/cm³", "nominal_atomic_percent": {"H": 31.0, "Si": 69.0}, "how_its_cells_were_made": "Learned potentials (NEPs) cooled 6 melts of about 129 atoms (starting temperature 2000 to 2600 K) at 4.4 to 79 K/ps, at the stated density. Of several coolings of each, the amorphous one of lowest energy was annealed by the learned potential PET-MAD. The amorphous ones were 6 from NEP89. VASP, in r²SCAN+rVV10 without spin, then relaxed each glass's atoms at 0 K. Springs hindered gas molecules from forming while it was hot. The density is an input. So fast a quench leaves far more dangling bonds than a real film has, and the composition may really crystallise or unmix.", "cells": 6, "density": {"method": "It's an input.", "g_per_cm3": 1.89}, "pressure": {"method": "The static pressure at that density, in r²SCAN+rVV10 by our DFT code.", "known_error": "It was within 1.5 GPa of VASP's in 19 films. It depends on the quench, and isn't a prediction of a deposited film's stress.", "gpa": 0.2}, "thermal_conductivity": {"method": "Calculated by the harmonic theory of Allen and Feldman, in r²SCAN+rVV10 without spin, by our plane-wave PAW DFT code. That relaxed each cell's atoms again at its volume, to 0.003 eV/Å, and found its force constants by perturbation theory, at 500 eV and the k-point (¼, ¼, ¼). They were interpolated to 4×4×4 wavevectors, with the long-ranged forces of the Born charges. Those forces are left out in cells 1, 2, 3, 4 and 5, where the filled and empty levels at that k-point, which may be a defect's, lie within 0.5 eV, and the levels there are smeared by 0.05 eV. A mode's diffusivity sums its couplings to the others by the heat flux, and we gave that sum's delta function a Gaussian's standard deviation of 1 to 1.1 meV, which is four spacings of the lower half of the modes. The modes have Bose–Einstein statistics, and the structure is frozen at every temperature. Anharmonicity, the long free paths of sound waves, any electrons' heat and a film's interfaces are left out.", "known_error": "It failed its check, and can read far too low. For 17 films of silicon nitride, silicon and carbon at room temperature, it gave a median 0.7 of the measured value, and 0.4 to 1.0 for eight in ten. It told them apart no better than one constant does. Hydrogenated silicon came out at a third of the measured value, and a bulk diamond-like carbon at under a tenth. Three carbon films read 0.8 to 1.5 at room temperature, and 0.4 to 0.9 at 100 K.", "numerical_tests": "In tests on ten networks' cells, more k-points moved the value at 300 K by 1% or less, and the Born charges' forces by up to 3%. Twice the atoms raised silicon's by 11%. VASP's force constants, with our own sum, agreed within about 1% in one cell.", "cautions": ["Some of these results are doubtful; see the notes after them."], "at_300_k_w_per_m_k": 0.49, "its_standard_error_over_the_cells": 0.005, "by_cell_at_300_k_w_per_m_k": {"1": 0.481, "2": 0.488, "3": 0.484, "4": 0.514, "5": 0.493, "6": 0.483}, "thermal_diffusivity_at_300_k_mm2_per_s": 0.305, "by_temperature_w_per_m_k": {"100 K": 0.308, "150 K": 0.391, "200 K": 0.44, "250 K": 0.471, "300 K": 0.49, "400 K": 0.513, "500 K": 0.525, "600 K": 0.532}, "notes_on_the_results": {"cautions": ["In cells 3 and 4, halving or doubling the Gaussian changes the value at 100 K by 13 to 14%."]}}, "minimum_thermal_conductivity": {"method": "Cahill and Pohl's formula, for comparison, with the speeds of sound from Voigt's averages of VASP's r²SCAN+rVV10 elastic constants. For those a learned potential proposed how the ions follow a strain.", "known_error": "For 17 films, the value at 300 K was a median 0.75 of the measured one, and 0.55 to 1.5 for eight in ten. It told them apart no better than one constant does.", "longitudinal_and_transverse_speeds_km_per_s": [6.21, 3.65], "at_300_k_w_per_m_k": 0.97, "at_high_temperature_w_per_m_k": 1.1}, "thermodynamics": {"method": "Our harmonic sums over the same r²SCAN+rVV10 modes of our DFT code, at constant volume.", "known_error": "They weren't checked against measurements. They leave out anharmonicity, expansion, the glass transition and the configurational entropy.", "heat_capacity_j_per_g_k": {"100 K": 0.327, "150 K": 0.508, "200 K": 0.656, "250 K": 0.767, "300 K": 0.849, "400 K": 0.956, "500 K": 1.02, "600 K": 1.07}, "vibrational_entropy_at_300_k_j_per_k_and_mole_of_atoms": 16.6, "zero_point_energy_mev_per_atom": 104.0}, "vibrations": {"method": "Our sums over the same harmonic r²SCAN+rVV10 modes and Allen–Feldman diffusivities of our DFT code, with the cells pooled. A participation ratio is 1 where all atoms share a mode's energy equally.", "known_error": "They weren't checked against measurements. In four cells of various glasses, VASP's wavenumbers agreed within about 5 cm⁻¹ (root mean square). So small a cell describes the lowest band poorly, and overstates a localised mode's participation ratio.", "columns": ["per cent of the modes", "their mean diffusivity in mm²/s", "per cent of the conductivity at 300 K", "their mean participation ratio at Γ", "per cent of the infrared intensity at Γ, by the Born charges of cell 6"], "by_wavenumber_per_cm": {"0 to 100": [5.5, 0.937, 24.8, 0.34, 0.1], "100 to 200": [20.2, 0.453, 42.9, 0.41, 1.6], "200 to 300": [8.7, 0.324, 12.3, 0.3, 1.1], "300 to 400": [12.0, 0.226, 10.5, 0.33, 1.6], "400 to 500": [19.3, 0.108, 7.1, 0.28, 2.8], "500 to 600": [9.4, 0.04, 1.1, 0.1, 10.2], "600 to 700": [9.6, 0.055, 1.2, 0.07, 30.0], "700 to 800": [2.9, 0.021, 0.1, 0.04, 8.7], "800 to 900": [1.3, 0.004, 0.0, 0.03, 4.3], "900 to 1000": [0.7, 0.003, 0.0, 0.02, 1.9], "1000 to 1100": [0.1, 0.006, 0.0, 0.01, 4.9], "1200 to 1300": [0.1, 0.015, 0.0, 0.01, 9.6], "2000 to 2100": [1.0, 0.002, 0.0, 0.01, 0.2], "2100 to 2200": [7.7, 0.005, 0.0, 0.02, 18.4], "2200 to 2300": [1.4, 0.004, 0.0, 0.02, 2.0]}}, "run_times": ["r²SCAN+rVV10 relaxation, perturbation theory and Allen–Feldman sums in our DFT code, 5 runs (129 atoms): 1,846 to 2,078 s each on 16 vCPUs (AMD EPYC).", "r²SCAN+rVV10 relaxation, perturbation theory with a field and Allen–Feldman sums in our DFT code (129 atoms): 2,021 s on 16 vCPUs (AMD EPYC)."]}